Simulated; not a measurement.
{"formula": "KTiO(AsO4)", "space_group": "Pna2_1", "property": "relaxed structure and ground state", "method": {"name": "PBE", "program": "dft", "in_general": "The crystal is relaxed with density functional theory in a plane-wave PAW code, using PBE, a GGA functional, with spin. DFT starts from a learned potential's guess (PET-MAD or PET-OMat) where that lies near the starting structure, and from the starting structure too where the guess goes far. A few collinear magnetic orders are tried wherever a moment survives, and the relaxation keeps the starting symmetry unless such an order lowers it. All this is at 0 K, for perfectly ordered crystals, without zero-point energy, spin–orbit coupling, a Hubbard U or long-range dispersion forces."}, "values": {"volume_Å3_per_atom": 15.14, "density_g_per_cm3": 3.32, "formation_energy_eV_per_atom": -2.14, "band_gap_eV": 3.2, "least_direct_gap_eV": 3.2, "magnetic_order": "none"}, "structure": {"cell": {"a": 13.323, "b": 6.668, "c": 10.911}, "sites": [["K", "4a", 0.1082, 0.2034, 0], ["K", "4a", 0.1248, 0.7799, 0.256], ["Ti", "4a", 0.1279, 0.5073, 0.5634], ["Ti", "4a", 0.2456, 0.7689, 0.8152], ["As", "4a", 0.0022, 0.3327, 0.3057], ["As", "4a", 0.1807, 0.0095, 0.5552], ["O", "4a", 0.0074, 0.5359, 0.6707], ["O", "4a", 0.0137, 0.5029, 0.4192], ["O", "4a", 0.0992, 0.8229, 0.8294], ["O", "4a", 0.1063, 0.1843, 0.2857], ["O", "4a", 0.1057, 0.2099, 0.5849], ["O", "4a", 0.1082, 0.8073, 0.5187], ["O", "4a", 0.2173, 0.5619, 0.677], ["O", "4a", 0.2197, 0.4531, 0.4281], ["O", "4a", 0.2394, 0.5417, 0.9324], ["O", "4a", 0.2419, 0.4685, 0.1777]], "relaxed_in": "PBE", "starting_structure": "a measured one from the Crystallography Open Database", "before_relaxation": {"space_group": "Pna2_1", "cell": {"a": 13.13, "b": 6.581, "c": 10.781}, "sites": [["K", "4a", 0.1075, 0.1977, 0], ["K", "4a", 0.1227, 0.7802, 0.2568], ["Ti", "4a", 0.1256, 0.5058, 0.5689], ["Ti", "4a", 0.2472, 0.7678, 0.819], ["As", "4a", 0.0019, 0.3304, 0.3113], ["As", "4a", 0.1814, 0.0065, 0.5592], ["O", "4a", 0.0066, 0.5341, 0.6784], ["O", "4a", 0.0129, 0.4948, 0.4274], ["O", "4a", 0.0988, 0.8262, 0.8311], ["O", "4a", 0.1061, 0.1822, 0.2926], ["O", "4a", 0.1057, 0.2065, 0.5872], ["O", "4a", 0.1081, 0.8057, 0.5229], ["O", "4a", 0.2177, 0.5555, 0.6813], ["O", "4a", 0.2206, 0.4569, 0.4313], ["O", "4a", 0.238, 0.5414, 0.9376], ["O", "4a", 0.2404, 0.4648, 0.18]]}}, "measured": ["Measured at an unlisted temperature: a = 13.130 Å, b = 6.581 Å and c = 10.781 Å (Mayo et al., Acta Crystallographica B, 1994; COD 2101228). The relaxed volume is 4.0% larger. In the measured cell, the relaxed fractional coordinates put every atom within 0.07 Å of its measured place."], "notes_on_the_results": {"notes": ["Relaxed KTiO(AsO₄): space group Pna2_1, 64 atoms in the primitive cell, 15.14 Å³ per atom, 3.32 g/cm³", "Neighbours: K1 has 9 O at 2.69 to 3.17 Å. K2 has 8 O at 2.73 to 3.17 Å [1 more O at 3.59 Å]. Ti1 and Ti2 have 6 O at 1.76 to 2.19 Å [TiO₆ octahedron, uneven bonds, angles 76 to 103°]. As1 and As2 have 4 O at 1.69 to 1.72 Å [AsO₄ tetrahedron, angles 104 to 114°]. O1, O2, O6 and O9 have 1 As at 1.69 to 1.72 Å, 1 Ti at 1.98 to 2.19 Å (As–O–Ti 125 to 130°) and 2 K at 2.69 to 3.17 Å. O3 has 1 As at 1.72 Å, 1 Ti at 1.99 Å (As–O–Ti 130°) and 1 K at 3.15 Å. O4 and O10 have 1 As at 1.71 to 1.72 Å, 1 Ti at 2.01 to 2.08 Å (As–O–Ti 126 to 130°) and 2 K (1 at 2.73 and 1 at 3.12 to 3.17 Å). O5 has 1 As at 1.70 Å and 1 Ti at 2.02 Å (As–O–Ti 132°). O7 has 2 Ti at 1.76 and 2.08 Å (141° apart) and 2 K at 2.95 and 3.17 Å. O8 has 2 Ti at 1.80 and 1.95 Å (144° apart) and 2 K at 2.94 and 3.14 Å. The shortest K–As distance is 3.44 Å, Ti–Ti 3.56 Å, K–Ti 3.75 Å and K–K 3.98 Å.", "Formation energy: −2.140 eV per atom, from bcc K (space group Im-3m), hcp Ti (space group P6_3/mmc), grey As (space group R-3m) and O₂ molecules.", "Magnetism: no moments survive from a start with parallel spins.", "Band gap (PBE): 3.20 eV, direct, at Γ."]}, "run_times": {"this_calculation": ["The learned potential PET-MAD, first guess at the structure, which DFT may not use (64 atoms): 21 s on 4 vCPUs (AMD EPYC).", "PBE single point, 2 runs (64 atoms): 23 s (12 k-points, spin-polarised) and 34 s (54 k-points) on 16 vCPUs (AMD EPYC).", "PBE relaxation (64 atoms, 12 k-points, 7 steps): 24 s on 16 vCPUs (AMD EPYC).", "PBE single point with band energies, 2 runs (64 atoms, 12 k-points): 19 s (bands at 4 k-points) and 43 s (bands at 39 k-points) on 16 vCPUs.", "Together these used 40 vCPU-minutes."]}}